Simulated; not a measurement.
{"formula": "Cs3GeSe3", "space_group": "C2/c", "property": "band gap", "method": {"name": "HSE06, without phonons or spin–orbit coupling, but for the values that name the coupling", "program": "dft", "known_error": "In our tests on 150 semiconductors to which it gave 1 to 4 eV, HSE06 missed the measured gap by 0.3 eV on average, and was up to about 1 eV too narrow in ionic ones."}, "notes": ["HSE06's band edges were sought on its k-mesh, at points where the ground state's bands lie at or near their edges, and where its own levels pointed to a narrower gap. So a place that symmetry doesn't fix is usually taken from those bands, and is only rough.", "Coordinates of k are in the reciprocal axes of the conventional cell."], "structure": {"cell": {"a": 16.25, "b": 13.386, "c": 9.551, "beta": 96.98}, "sites": [["Cs", "4e", 0, 0.0785, 0.25], ["Cs", "4e", 0, 0.4013, 0.25], ["Cs", "8f", 0.0951, 0.3096, 0.6254], ["Cs", "8f", 0.2144, 0.0306, 0.678], ["Ge", "8f", 0.1785, 0.2581, 0.0412], ["Se", "8f", 0.0866, 0.1392, 0.9255], ["Se", "8f", 0.1256, 0.421, 0.9801], ["Se", "8f", 0.1849, 0.2325, 0.2897]], "relaxed_in": "r²SCAN+rVV10", "starting_structure": "a measured one from the Crystallography Open Database"}, "values": {"band_gap_eV": 2.56, "gap_type": "indirect, but nearly direct", "valence_top_at": "near k = (0.86, 0, 0.33)", "conduction_bottom_at": "near k = (1, 0, −0.33)", "least_direct_gap_eV": 2.57, "least_direct_gap_at": "near k = (1.05, 0, −0.35)", "band_gap_with_spin_orbit_eV": 2.54}, "ground_state": {"method": "r²SCAN+rVV10", "program": "dft", "energy_above_hull_meV_per_atom": 0, "band_gap_eV": 2.04, "magnetic_order": "none"}, "notes_on_the_results": {"notes": ["At their nearest, the two edges' k-points lie 0.06 Å⁻¹ apart.", "The gap with spin–orbit coupling is HSE06's, less the 0.02 eV that the coupling takes from the gap in r²SCAN on this structure."]}, "run_times": {"this_property": ["HSE06 single point with band energies (28 atoms, 9 k-points, bands at 8 k-points): 51 s on 32 vCPUs (AMD EPYC).", "r²SCAN single point (28 atoms, 12 k-points): 28 s on 4 vCPUs (AMD EPYC).", "r²SCAN single point (28 atoms, 48 k-points): 20 s on 16 vCPUs (AMD EPYC).", "r²SCAN single point with band energies, 4 runs (28 atoms, 12 k-points): from 24 s (bands at 33 k-points) to 45 s (bands at 49 k-points) on 16 vCPUs (AMD EPYC), summing to 2.2 min.", "r²SCAN+SOC single point with band energies (28 atoms, 12 k-points, with a search for the band edges over many further k-points): 49 s on 16 vCPUs (AMD EPYC).", "Together these used 82 vCPU-minutes.", "Of these, the runs added for a study of the band edges with spin–orbit coupling (methods run: r²SCAN, r²SCAN+SOC) used 55 vCPU-minutes.", "A calculation may also rest on runs that weren't added for it."]}}